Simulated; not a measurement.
{"formula": "Nb2MnRh9", "space_group": "P4/mmm", "property": "relaxed structure and formation energy", "method": {"name": "r²SCAN", "program": "dft", "known_error": "On magnetic metals in our tests, it missed measured formation enthalpies by 0.08 eV per atom and volumes by 2% on average. Its competing phases and elements may have used any of our builds. Put on one zero, their energies agreed within 0.13 meV per atom in nine of ten, but about one magnetic run in fifty ended in another state."}, "notes": ["A learned potential took the relaxation's first steps, and DFT finished it. No distortion of lower symmetry was looked for, except any that an order of spins or orbitals brings, so the crystal may be unstable against one.", "The hull is built from a list of measured and predicted phases of these elements, in the same method. Most of those were relaxed by a learned potential and then loosely by DFT, which in a few left the potential's cell as it was.", "In our tests the cohesive energies of 22 transition metals missed by 0.4 eV per atom on average, and a compound carries its elements' errors in proportion.", "The states at the Fermi level are averaged over about 0.1 eV.", "A label such as Rh1 counts that element's sites, in the structure's order.", "The formation energy is relative to bcc Nb, antiferromagnetic δ-Mn (lower in r²SCAN than its usual form) and fcc Rh.", "Our list of phases has no other structure of this formula, so none was compared.", "r²SCAN can give a metal moments that are too large, or that the real one lacks, and can choose the wrong order."], "caution": "Some of these results are doubtful; see the notes after them.", "structure": {"cell": {"a": 3.852, "c": 11.522}, "sites": [["Nb", "2g", 0, 0, 0.3289], ["Mn", "1a", 0, 0, 0], ["Rh", "1c", 0.5, 0.5, 0], ["Rh", "2e", 0, 0.5, 0.5], ["Rh", "2h", 0.5, 0.5, 0.3334], ["Rh", "4i", 0, 0.5, 0.1661]], "relaxed_in": "r²SCAN", "before_relaxation": {"source": "a calculated one from the Alexandria database", "space_group": "P4/mmm", "cell": {"a": 3.884, "c": 11.613}, "sites": [["Nb", "2g", 0, 0, 0.3291], ["Mn", "1a", 0, 0, 0], ["Rh", "1c", 0.5, 0.5, 0], ["Rh", "2e", 0, 0.5, 0.5], ["Rh", "2h", 0.5, 0.5, 0.3324], ["Rh", "4i", 0, 0.5, 0.1643]]}}, "values": {"formation_energy_eV_per_atom": -0.459, "energy_above_hull_meV_per_atom": 4, "cohesive_energy_eV_per_atom": 5.88, "band_gap_eV": 0.0, "states_at_fermi_level_per_eV_per_atom": 0.73, "unenhanced_sommerfeld_coefficient_mJ_per_K2_per_mol_of_atoms": 1.73, "density_g_per_cm3": 11.33, "volume_Å3_per_atom": 14.25, "magnetic_order": "ferromagnetic", "kind_of_order_is_decided_in_this_method": false, "net_moment_μB_per_formula_unit": 3.45, "dimensions_of_bonding": 3, "is_polar": false, "nearest_neighbours_Å": {"Nb–Rh": 2.69, "Mn–Rh": 2.71, "Rh–Rh": 2.71}, "neighbours": {"Nb": "12 Rh (4 at 2.69, 4 at 2.72 and 4 at 2.76 Å) [cuboctahedron]", "Mn": "12 Rh (8 at 2.71 and 4 at 2.72 Å) [cuboctahedron]", "Rh1": "8 Rh at 2.71 Å and 4 Mn at 2.72 Å [cuboctahedron]", "Rh2": "8 Rh at 2.72 Å and 4 Nb at 2.76 Å [cuboctahedron]", "Rh3": "8 Rh at 2.72 Å and 4 Nb at 2.72 Å [cuboctahedron]", "Rh4": "2 Nb at 2.69 Å, 2 Mn at 2.71 Å and 8 Rh (2 at 2.71 and 6 at 2.72 Å) [cuboctahedron]"}, "shortest_distances_of_other_pairs_Å": {"Nb–Mn": 3.79, "Nb–Nb": 3.85, "Mn–Mn": 3.85}, "lowest_mixture_of_other_formulas": [{"formula": "NbRh3", "space_group": "P6_3/mmc", "share_of_atoms": 0.667, "formation_energy_eV_per_atom": -0.582, "structure_is_from": "the Materials Project"}, {"formula": "MnRh7", "space_group": "Fm-3m", "share_of_atoms": 0.222, "formation_energy_eV_per_atom": -0.129, "structure_is_by_analogy": true}, {"formula": "MnRh", "space_group": "Pm-3m", "share_of_atoms": 0.111, "formation_energy_eV_per_atom": -0.42, "structure_is_from": "the Materials Project"}], "energy_above_that_mixture_meV_per_atom": 4}, "notes_on_the_results": {"notes": ["The magnetic order is undecided, since the lowest states are too close to rank with confidence."]}, "run_times": {"relaxation_and_ground_state": ["The learned potential PET-OMat, first guess at the structure, which DFT may not use (12 atoms): 9 s on 4 vCPUs (Intel Xeon).", "r²SCAN single point, 5 runs (12 atoms, spin-polarised): from 12 s (50 k-points) to 19 s (256 k-points, light settings) on 4 vCPUs (AMD EPYC), summing to 78 s.", "r²SCAN single point, 10 runs (spin-polarised): from 11 s (24 atoms, 100 k-points, light settings) to 2.6 min (48 atoms, 256 k-points) on 16 vCPUs (AMD EPYC), summing to 6.3 min.", "r²SCAN relaxation, 5 runs (spin-polarised): from 18 s (12 atoms, 486 k-points, 4 steps) to 1.8 min (48 atoms, 60 k-points, 4 steps) on 16 vCPUs (AMD EPYC), summing to 4.2 min.", "r²SCAN relaxation (48 atoms, 60 k-points, spin-polarised, 4 steps): 18 min on 32 vCPUs (AMD EPYC).", "r²SCAN single point, 2 runs (48 atoms, 162 k-points, spin-polarised): 14 to 31 min each on 32 vCPUs (Intel Xeon).", "r²SCAN single point with band energies (12 atoms, 1,024 k-points, bands at 126 k-points, spin-polarised): 29 s on 16 vCPUs (Intel Xeon).", "Together these used 37 vCPU-hours."]}}